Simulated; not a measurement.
{"formula": "Pb5GeCl12", "space_group": "C2/m", "property": "Bader charges", "method": {"name": "r²SCAN+rVV10, with Bader's analysis of the density", "program": "our DFT code", "known_error": "In our tests on over 100 crystals, our DFT code's and VASP's mean charges of an element differed by 0.01 e in the median, and by about 0.3 e at most, in perchlorates, where our DFT code's match a calculation with all the electrons."}, "notes": ["A Bader charge is not an oxidation state: in a salt it's usually smaller, and in an alloy it also counts how the atoms share the space.", "Our own script averages the atoms' charges, and gives any maximum of the density on a bond between two like atoms of a non-metal or metalloid to those atoms.", "The values leave out spin–orbit coupling.", "The remaining notes are on the crystal's structure and ground state.", "Without spin–orbit coupling, the gap in r²SCAN+rVV10 of a halide of Tl or Pb is typically about 10% too narrow.", "With spin–orbit coupling a gap in r²SCAN+rVV10 is usually too narrow, so it needn't be nearer the real one than the gap without."], "structure": {"cell": {"a": 7.433, "b": 12.872, "c": 11.353, "beta": 102.62}, "sites": [["Pb", "2a", 0, 0, 0], ["Pb", "4g", 0, 0.3326, 0], ["Pb", "4h", 0, 0.1667, 0.5], ["Ge", "2d", 0, 0.5, 0.5], ["Cl", "4i", 0.2304, 0, 0.6261], ["Cl", "4i", 0.3787, 0, 0.1314], ["Cl", "8j", 0.1981, 0.3441, 0.6265], ["Cl", "8j", 0.1213, 0.1659, 0.8617]], "relaxed_in": "r²SCAN+rVV10", "starting_structure": "a calculated one from the Alexandria database"}, "values": {"mean_charges_e": {"Pb": 1.33, "Ge": 1.19, "Cl": -0.66}, "mean_basin_volumes_Å3": {"Pb": 24.5, "Ge": 17.0, "Cl": 32.1}}, "ground_state": {"method": "r²SCAN+rVV10", "program": "our DFT code", "energy_above_hull_meV_per_atom": 98, "magnetic_order": "none"}, "run_times": {"this_property": ["Our DFT code, r²SCAN+rVV10 single point with Bader charges (18 atoms, 75 k-points): 12 s on 16 vCPUs (Intel Xeon)."]}}